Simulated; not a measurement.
{"formula": "Ra2YbBiO6", "space_group": "Fm-3m", "property": "band gap", "method": {"name": "HSE06, without phonons or spin–orbit coupling", "program": "dft", "known_error": "In our tests HSE06 gave no result for about one crystal in 500."}, "notes": ["The remaining notes are on the crystal's structure and ground state.", "Nearly all the compounds of Ra from which the hull is built are copies of like elements' compounds, so a missing competing phase is likelier than usual.", "r²SCAN binds trivalent Yb too weakly, by about 0.6 eV for each Yb atom beyond its usual error, and divalent YbCl₂ by 0.4, in our tests against measurement. It also puts Yb's filled 4f levels too high, which narrows the gap of a compound of divalent Yb or closes it.", "Beside the open 4f shell of trivalent Ce, Eu or Yb, the gap in r²SCAN usually opens at the 4f levels, and was 4 to 8 times too narrow in our tests on five oxides.", "With spin–orbit coupling a gap in r²SCAN is usually too narrow, so it needn't be nearer the real one than the gap without.", "r²SCAN can choose the wrong magnetic order, or give one to a crystal that really has none."], "caution": "The crystal's structure or ground state is in some doubt; see the notes after the results.", "values": {"band_gap_eV": null}, "structure": {"cell": {"a": 8.632}, "sites": [["Ra", "8c", 0.25, 0.25, 0.25], ["Yb", "4a", 0, 0, 0], ["Bi", "4b", 0.5, 0.5, 0.5], ["O", "24e", 0.2554, 0, 0]], "relaxed_in": "r²SCAN", "starting_structure": "a guess, made by putting other elements into another crystal's structure, with its cell estimated from like compounds, by learned potentials and a fit to DFT's volumes"}, "ground_state": {"method": "r²SCAN", "program": "dft", "energy_above_hull_meV_per_atom": 0, "band_gap_eV": 0.75, "band_gap_with_spin_orbit_eV": 0.58, "magnetic_order": "antiferromagnetic", "kind_of_order_is_decided_in_this_method": false}, "notes_on_the_results": {"notes": ["HSE06 gave no result. The electrons did not reach self-consistency.", "The remaining notes are on the crystal's structure and ground state.", "The crystal's relaxation began in space group R-3 with 10 atoms in the primitive cell, and ended within 0.03 Å of the higher symmetry of space group Fm-3m.", "The magnetic order is undecided, since the lowest states are too close to rank with confidence.", "The gap depends on the order: in r²SCAN and on the same k-points, another state, with a net moment of 1.0 μB per formula unit, has a gap that is 0.13 eV narrower."]}, "run_times": {"this_property": ["HSE06 single point with band energies, with its SCF unconverged, 2 runs (20 atoms, 18 k-points, bands at 6 k-points, spin-polarised): 89 s to 4.1 min each on 32 vCPUs (Intel Xeon)."]}}